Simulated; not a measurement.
{"formula": "Fe10O11F9", "space_group": "P1", "property": "Bader charges", "method": {"name": "r²SCAN+U (U = 2.5 eV on Fe), with Bader's analysis of the density", "program": "our DFT code", "known_error": "In our tests on over 100 crystals, our DFT code's and VASP's mean charges of an element differed by 0.01 e in the median, and by about 0.3 e at most, in perchlorates, where our DFT code's match a calculation with all the electrons."}, "notes": ["Sites are numbered by element in the order of the structure's list, and are given only where an element's atoms differ by 0.05 e or more.", "A Bader charge is not an oxidation state: in a salt it's usually smaller, and in an alloy it also counts how the atoms share the space.", "Our own script averages the atoms' charges, and gives any maximum of the density on a bond between two like atoms of a non-metal or metalloid to those atoms.", "The remaining notes are on the crystal's structure and ground state.", "In our tests on oxides, the gap in r²SCAN with a U missed measured ones by 0.5 eV on average, and was about as often too wide as too narrow.", "r²SCAN+U can choose the wrong magnetic order, or give one to a crystal that really has none."], "structure": {"cell": {"a": 4.652, "b": 4.646, "c": 15.119, "alpha": 89.7, "beta": 89.55, "gamma": 88.81}, "sites": [["Fe", "1a", 0, 0, 0], ["Fe", "1a", 0.0035, 0.9932, 0.2014], ["Fe", "1a", 0.0255, 0.9424, 0.4008], ["Fe", "1a", 0.0692, 0.9409, 0.7996], ["Fe", "1a", 0.4846, 0.4292, 0.6973], ["Fe", "1a", 0.4875, 0.4304, 0.8996], ["Fe", "1a", 0.4981, 0.4113, 0.306], ["Fe", "1a", 0.5023, 0.4094, 0.1017], ["Fe", "1a", 0.5667, 0.4777, 0.4938], ["Fe", "1a", 0.9899, 0.9932, 0.6003], ["O", "1a", 0.196, 0.1503, 0.1009], ["O", "1a", 0.1996, 0.1306, 0.3044], ["O", "1a", 0.2081, 0.1449, 0.6978], ["O", "1a", 0.208, 0.1457, 0.8997], ["O", "1a", 0.3156, 0.6507, 0.3983], ["O", "1a", 0.3335, 0.6363, 0.7988], ["O", "1a", 0.6907, 0.2558, 0.2035], ["O", "1a", 0.696, 0.2663, 0.9989], ["O", "1a", 0.7093, 0.2814, 0.5986], ["O", "1a", 0.7263, 0.2449, 0.3991], ["O", "1a", 0.8446, 0.779, 0.4978], ["F", "1a", 0.2276, 0.1686, 0.5014], ["F", "1a", 0.2949, 0.6458, 0.2005], ["F", "1a", 0.2958, 0.6547, 0.0015], ["F", "1a", 0.3163, 0.6702, 0.5978], ["F", "1a", 0.7176, 0.2354, 0.7987], ["F", "1a", 0.7971, 0.7577, 0.1004], ["F", "1a", 0.8064, 0.7446, 0.2972], ["F", "1a", 0.8169, 0.7539, 0.6999], ["F", "1a", 0.8153, 0.7511, 0.8994]], "relaxed_in": "r²SCAN+U (U = 2.5 eV on Fe)", "starting_structure": "a calculated one from the Materials Project"}, "values": {"mean_charges_e": {"Fe": 1.99, "O": -1.17, "F": -0.79}, "charges_of_unlike_sites_e": {"Fe1": 1.99, "Fe2": 1.99, "Fe3": 2.02, "Fe4": 1.98, "Fe5": 2.0, "Fe6": 2.0, "Fe7": 1.99, "Fe8": 1.99, "Fe9": 1.97, "Fe10": 2.0, "O1": -1.2, "O2": -1.12, "O3": -1.2, "O4": -1.19, "O5": -1.11, "O6": -1.21, "O7": -1.18, "O8": -1.2, "O9": -1.19, "O10": -1.12, "O11": -1.13}, "mean_basin_volumes_Å3": {"Fe": 7.6, "O": 12.8, "F": 12.2}}, "ground_state": {"method": "r²SCAN+U", "program": "our DFT code", "energy_above_hull_meV_per_atom": 38, "magnetic_order": "antiferromagnetic"}, "run_times": {"this_property": ["Our DFT code, r²SCAN+U single point with Bader charges (60 atoms, 56 k-points, spin-polarised): 11 min on 16 vCPUs (Intel Xeon)."]}}